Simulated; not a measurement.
{"formula": "In11Sn", "space_group": "P6/mmm", "property": "electric field gradients and quadrupole couplings", "method": {"name": "r²SCAN", "program": "dft", "known_error": "In our tests on 74 crystals, 83 quadrupole couplings of various elements lay typically 10% from the measured ones, and within 25% four times in five, though small ones can be far off."}, "notes": ["The gradients are for atoms at rest. Vzz is the tensor's principal value of largest size. A coupling is the size of eQVzz/h, for the isotope's tabulated quadrupole moment Q (Stone, IAEA, INDC(NDS)-0833, 2021). A site's number counts its element's sites in the structure's order.", "Spin–orbit coupling is left out, which can move the gradients at and beside In and Sn. In our tests it moved some heavy elements' by next to nothing, and Bi's in Bi₂Se₃ by over half.", "The remaining notes are on the crystal's structure and ground state.", "r²SCAN puts grey tin, the reference for Sn, about 0.1 eV per atom too far below white tin, the metal (against the real difference in Mehl et al., arXiv:2010.07168). So a metal's formation energy can be about 0.1 eV too high for each Sn atom, as our fit to measured intermetallics also finds, with a wide scatter. That changes its energy above the hull only where elemental Sn is a competing phase."], "caution": "Some of these results are doubtful; see the notes after them.", "values": {"sites": {"In1": {"Vzz_1e21_V_per_m2": -1.05, "asymmetry": 0.0, "Vzz_axis": "along c (towards a neighbouring In)", "isotope": "115In", "quadrupole_coupling_size_MHz": 19.5, "highest_NQR_line_MHz": 3.25}, "In2": {"Vzz_1e21_V_per_m2": 5.16, "asymmetry": 0.83, "Vzz_axis": "at right angles to c", "isotope": "115In", "quadrupole_coupling_size_MHz": 96.3, "highest_NQR_line_MHz": 15.1}, "In3": {"Vzz_1e21_V_per_m2": 3.15, "asymmetry": 0.2, "Vzz_axis": "at right angles to c", "isotope": "115In", "quadrupole_coupling_size_MHz": 58.7, "highest_NQR_line_MHz": 9.76}, "Sn": {"Vzz_1e21_V_per_m2": null}}}, "structure": {"cell": {"a": 10.735, "c": 3.2}, "sites": [["In", "2c", "1/3", "2/3", 0], ["In", "3f", 0.5, 0, 0], ["In", "6m", 0.1695, 0.339, 0.5], ["Sn", "1a", 0, 0, 0]], "relaxed_in": "r²SCAN", "starting_structure": "a calculated one from the Alexandria database"}, "ground_state": {"method": "r²SCAN", "program": "dft", "energy_above_hull_meV_per_atom": 35, "magnetic_order": "none"}, "notes_on_the_results": {"notes": ["In 10²¹ V/m², Vzz comes out as −2.12 (asymmetry 0.00) at Sn. That isn't given as a value, since it changes much with the k-points.", "At In2, a coarser mesh of k-points changes the gradient by 11%.", "At In3, a coarser mesh of k-points changes the gradient by 17%.", "By Löwdin's projections, In1's p orbital along the axis of Vzz holds 0.60 electrons, and the two across it 0.59 each on average; In2's p orbital along the axis of Vzz holds 0.51 electrons, and the two across it 0.58 each on average; In3's p orbital along the axis of Vzz holds 0.53 electrons, and the two across it 0.58 each on average. These counts move charge from anions to cations, so they compare only between sites with like neighbours, and to about 0.03 electron. In our tests an imbalance of under 0.2 electron followed the gradient poorly.", "Where the asymmetry is near 1, Vzz's sign and axis say little."]}, "run_times": {"this_property": ["r²SCAN single point with electric field gradients (12 atoms, 720 k-points): 12 s on 16 vCPUs (AMD EPYC).", "r²SCAN single point with electric field gradients (12 atoms, 375 k-points): 21 s on 4 vCPUs (AMD EPYC).", "r²SCAN single point (12 atoms, 400 k-points): 34 s on 4 vCPUs (AMD EPYC).", "Together these used 6.9 vCPU-minutes."]}}